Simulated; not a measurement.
{"formula": "TaVO5", "space_group": "Pnma", "property": "Raman spectrum", "method": {"name": "harmonic modes at Γ, from force constants, Born charges and Raman tensors by perturbation theory in r²SCAN, with Placzek's formula for a powder's areas at 532 nm and 300 K, off resonance", "program": "The DFT code, with our own scripts for the modes, their symmetries and their areas", "known_error": "In our tests on 40 insulators, half of 110 measured Raman lines were met within 1.4%, and nine in ten within 7%; the line of largest area was the one that is measured strongest in 8 of 10 crystals (whose spectra we took from memory), and no efficiency was set against a measured one."}, "notes": ["Strongest means of largest area. Widths aren't calculated, and a narrow line may stand taller.", "Only a few kinds of bond are examined in naming a mode's motion, so it may also stretch others.", "Wavevectors q are in the reciprocal axes of the conventional cell.", "The values leave out spin–orbit coupling.", "The remaining notes are on the crystal's structure and ground state.", "In our tests on thirteen oxides of pentavalent V, the gap in r²SCAN was from 13% narrower than the measured one to 30% wider, and more often wider."], "caution": "Some of these results are doubtful; see the notes after them.", "structure": {"cell": {"a": 11.895, "b": 5.55, "c": 6.974}, "sites": [["Ta", "4c", 0.0586, 0.25, 0.1573], ["V", "4c", 0.3456, 0.25, 0.9702], ["O", "4a", 0, 0, 0], ["O", "4c", 0.2046, 0.25, 0.0275], ["O", "4c", 0.423, 0.25, 0.1771], ["O", "8d", 0.1237, -0.0005, 0.342]], "relaxed_in": "r²SCAN", "starting_structure": "a measured one from the Crystallography Open Database"}, "values": {"lines_allowed_by_symmetry": 36, "strongest_line_cm-1": 781, "strongest_line_percent_of_area": 16, "strongest_line_efficiency_1e-9_per_cm_per_sr": 430, "total_efficiency_1e-9_per_cm_per_sr": 2600, "lines": [{"frequency_cm-1": 59, "symmetry": "B2g", "area_percent_of_strongest": "<1", "kinetic_energy_and_motion": "O 74%, Ta 24%; turns VO₄ groups"}, {"frequency_cm-1": 80, "symmetry": "B1g", "area_percent_of_strongest": 6, "kinetic_energy_and_motion": "O 100%; turns VO₄ groups"}, {"frequency_cm-1": 91, "symmetry": "B3g", "area_percent_of_strongest": 11, "kinetic_energy_and_motion": "O 80%, V 18%; turns VO₄ groups"}, {"frequency_cm-1": 94, "symmetry": "B1g", "area_percent_of_strongest": 1, "kinetic_energy_and_motion": "O 78%, V 20%"}, {"frequency_cm-1": 95, "symmetry": "Ag", "area_percent_of_strongest": 18, "kinetic_energy_and_motion": "Ta 79%, V 16%"}, {"frequency_cm-1": 126, "symmetry": "B3g", "area_percent_of_strongest": "<1", "kinetic_energy_and_motion": "O 96%; turns VO₄ groups"}, {"frequency_cm-1": 132, "symmetry": "Ag", "area_percent_of_strongest": 3, "kinetic_energy_and_motion": "O 80%, V 16%"}, {"frequency_cm-1": 161, "symmetry": "B2g", "area_percent_of_strongest": 10, "kinetic_energy_and_motion": "Ta 52%, O 25%, V 24%"}, {"frequency_cm-1": 196, "symmetry": "B3g", "area_percent_of_strongest": 1, "kinetic_energy_and_motion": "O 58%, Ta 33%"}, {"frequency_cm-1": 211, "symmetry": "Ag", "area_percent_of_strongest": "<1", "kinetic_energy_and_motion": "O 57%, Ta 38%"}, {"frequency_cm-1": 220, "symmetry": "B1g", "area_percent_of_strongest": "<1", "kinetic_energy_and_motion": "O 64%, Ta 30%"}, {"frequency_cm-1": 220, "symmetry": "B2g", "area_percent_of_strongest": "<1", "kinetic_energy_and_motion": "Ta 58%, O 29%"}, {"frequency_cm-1": 232, "symmetry": "B1g", "area_percent_of_strongest": 10, "kinetic_energy_and_motion": "Ta 65%, O 29%"}, {"frequency_cm-1": 234, "symmetry": "Ag", "area_percent_of_strongest": 50, "kinetic_energy_and_motion": "Ta 52%, O 40%"}, {"frequency_cm-1": 244, "symmetry": "B3g", "area_percent_of_strongest": 61, "kinetic_energy_and_motion": "Ta 63%, O 33%"}, {"frequency_cm-1": 266, "symmetry": "B2g", "area_percent_of_strongest": "<1", "kinetic_energy_and_motion": "O 56%, Ta 36%"}, {"frequency_cm-1": 295, "symmetry": "Ag", "area_percent_of_strongest": 25, "kinetic_energy_and_motion": "O 55%, V 28%, Ta 18%; shifts VO₄ groups"}, {"frequency_cm-1": 310, "symmetry": "B2g", "area_percent_of_strongest": 12, "kinetic_energy_and_motion": "O 54%, V 28%, Ta 19%; shifts VO₄ groups"}, {"frequency_cm-1": 334, "symmetry": "B3g", "area_percent_of_strongest": 4, "kinetic_energy_and_motion": "O 98%; bends VO₄ groups"}, {"frequency_cm-1": 353, "symmetry": "B1g", "area_percent_of_strongest": 7, "kinetic_energy_and_motion": "O 96%; bends VO₄ groups"}, {"frequency_cm-1": 354, "symmetry": "Ag", "area_percent_of_strongest": 10, "kinetic_energy_and_motion": "O 88%; bends VO₄ groups"}, {"frequency_cm-1": 359, "symmetry": "B2g", "area_percent_of_strongest": 13, "kinetic_energy_and_motion": "O 95%; bends VO₄ groups"}, {"frequency_cm-1": 368, "symmetry": "B1g", "area_percent_of_strongest": 12, "kinetic_energy_and_motion": "O 68%, V 30%; bends VO₄ groups"}, {"frequency_cm-1": 375, "symmetry": "Ag", "area_percent_of_strongest": 5, "kinetic_energy_and_motion": "O 63%, V 30%; bends VO₄ groups"}, {"frequency_cm-1": 380, "symmetry": "B2g", "area_percent_of_strongest": 5, "kinetic_energy_and_motion": "O 66%, V 29%; bends VO₄ groups"}, {"frequency_cm-1": 383, "symmetry": "B3g", "area_percent_of_strongest": 8, "kinetic_energy_and_motion": "O 69%, V 31%; bends VO₄ groups"}, {"frequency_cm-1": 397, "symmetry": "Ag", "area_percent_of_strongest": 19, "kinetic_energy_and_motion": "O 77%, V 22%; bends VO₄ groups"}, {"frequency_cm-1": 431, "symmetry": "B2g", "area_percent_of_strongest": "<1", "kinetic_energy_and_motion": "O 53%, V 46%; bends VO₄ groups"}, {"frequency_cm-1": 723, "symmetry": "Ag", "area_percent_of_strongest": 14, "kinetic_energy_and_motion": "O 63%, V 36%; stretches V–O antisymmetrically"}, {"frequency_cm-1": 764, "symmetry": "B2g", "area_percent_of_strongest": 41, "kinetic_energy_and_motion": "O 68%, V 31%; stretches V–O antisymmetrically"}, {"frequency_cm-1": 778, "symmetry": "Ag", "area_percent_of_strongest": 65, "kinetic_energy_and_motion": "O 71%, V 29%; stretches V–O antisymmetrically"}, {"frequency_cm-1": 781, "symmetry": "B3g", "area_percent_of_strongest": 100, "kinetic_energy_and_motion": "O 65%, V 34%; stretches V–O antisymmetrically"}, {"frequency_cm-1": 792, "symmetry": "B1g", "area_percent_of_strongest": 15, "kinetic_energy_and_motion": "O 65%, V 34%; stretches V–O antisymmetrically"}, {"frequency_cm-1": 966, "symmetry": "B2g", "area_percent_of_strongest": 2, "kinetic_energy_and_motion": "O 97%; stretches V–O"}, {"frequency_cm-1": 1015, "symmetry": "Ag", "area_percent_of_strongest": 74, "kinetic_energy_and_motion": "O 100%; stretches V–O symmetrically"}, {"frequency_cm-1": 1046, "symmetry": "B2g", "area_percent_of_strongest": 1, "kinetic_energy_and_motion": "O 84%, V 16%; stretches V–O antisymmetrically"}], "optical_modes_by_where_symmetry_allows_them": {"Raman": "11Ag + 7B1g + 11B2g + 7B3g", "infrared": "13B1u + 9B2u + 13B3u", "neither Raman nor infrared": "10Au"}, "mean_electronic_permittivity": 4.38}, "ground_state": {"method": "r²SCAN", "program": "dft", "energy_above_hull_meV_per_atom": 0, "magnetic_order": "none"}, "notes_on_the_results": {"notes": ["The line at 1015 cm⁻¹ is 74% as strong as the strongest, so the calculation's error could make them change places.", "In the vibration at 781 cm⁻¹, with the largest move of an atom taken as 0.1 Å, the first-order changes of length include −0.15 to +0.15 Å for V–O (1.69 to 1.72 Å long, and changing most at 1.69) and −0.09 to +0.09 Å for Ta–O (1.90 to 2.05 Å long, and changing most at 2.05).", "With a least direct gap of only 2.59 eV in r²SCAN, the Raman strengths are rough, and in our test a gap of 1.2 eV gave ZnO the wrong strongest line. They grow fast as a gap narrows, so any error in the gap shows in them, and a laser of 2.33 eV that is near the real gap, or above it, gives other strengths, by resonance.", "The lowest frequency is too near zero to tell whether the crystal would distort, since for such a vibration a real one under 30 cm⁻¹ can't be told from an imaginary one.", "The polar mode at 15 cm⁻¹ is so soft that a small error in the forces would move it far.", "An imaginary mode, Au at 20i cm⁻¹, isn't Raman-active, and so isn't among the lines.", "Its harmonic spectrum, by frozen waves, has a mode of 21i cm⁻¹ at q = (1/2, 0, 1/2), so the crystal may distort at 0 K, and all of this is for the undistorted structure."]}, "run_times": {"this_property": ["r²SCAN DFPT Γ-point phonons, permittivity and Born charges with their ground state (28 atoms, 36 k-points, further k-points of its own for the field's response): 2.4 min on 16 vCPUs (AMD EPYC).", "r²SCAN DFPT Raman tensors and χ⁽²⁾ with their ground state (28 atoms, 32 k-points, further k-points of its own for the field's response): 3.8 min on 16 vCPUs (AMD EPYC).", "Together these used 99 vCPU-minutes."]}}